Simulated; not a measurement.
{"formula": "Ba5SrTe6", "space_group": "C2/m", "property": "band gap under pressure", "method": {"name": "r²SCAN+rVV10, from cells of slightly less and more volume with the shape and atoms relaxed, at 0 K", "program": "dft", "known_error": "In our tests of r²SCAN on nine mostly stiff crystals without moments, the gap's dE/d ln V was on average 1.0 eV from the measured one and its dE/dP 7 meV per GPa, though a soft crystal's error per GPa can be many times that."}, "notes": ["The slopes leave out spin–orbit coupling, which can change them.", "The remaining notes are on the crystal's structure and ground state.", "The gap in r²SCAN+rVV10 is typically 20 to 30% too narrow, by our tests.", "With spin–orbit coupling a gap in r²SCAN+rVV10 is usually too narrow, so it needn't be nearer the real one than the gap without."], "caution": "Some of these results are doubtful; see the notes after them.", "structure": {"cell": {"a": 8.526, "b": 14.764, "c": 8.524, "beta": 109.49}, "sites": [["Ba", "2a", 0, 0, 0], ["Ba", "4g", 0, 0.3319, 0], ["Ba", "4h", 0, 0.1662, 0.5], ["Sr", "2d", 0, 0.5, 0.5], ["Te", "4i", 0.2563, 0, 0.7464], ["Te", "8j", 0.2447, 0.337, 0.7453]], "relaxed_in": "r²SCAN+rVV10", "starting_structure": "a calculated one from the Alexandria database"}, "values": {"gap_slope_with_pressure_meV_per_GPa": -62.0, "gap_slope_with_log_volume_eV": 2.05, "least_direct_gap_slope_with_log_volume_eV": null, "hydrostatic_bulk_modulus_GPa": 33.0}, "ground_state": {"method": "r²SCAN+rVV10", "program": "dft", "energy_above_hull_meV_per_atom": 6, "band_gap_eV": 1.93, "band_gap_with_spin_orbit_eV": 1.66, "magnetic_order": "none"}, "notes_on_the_results": {"notes": ["With 2% less and more volume (steps of 0.02 in ln V), and the shape and atoms relaxed, the pressure changes by +0.69 and −0.63 GPa, which is a bulk modulus of 33.0 GPa. Each 1% of volume changes a by 0.33%, b by 0.34% and c by 0.33%, and the angles too.", "The r²SCAN+rVV10 gap changes by −42 meV when squeezed and by +40 meV when stretched, so dE/d ln V is 2.05 eV and dE/dP is −62.0 meV per GPa.", "The least direct gap changes by −39 meV when squeezed and by +30 meV when stretched. Those make no single slope. The squeezed side alone gives a dE/d ln V of 1.93 eV and the stretched side 1.50, and neither counts as a result."]}, "run_times": {"this_property": ["r²SCAN+rVV10 relaxation in a fixed cell, 7 runs (12 atoms, 100 k-points): from 17 s (2 steps) to 31 s (3 steps) on 16 vCPUs (AMD EPYC), summing to 2.6 min.", "r²SCAN+rVV10 single point with band energies, 3 runs (12 atoms, 3×3×3 k-mesh, bands at 32 k-points): 9 to 14 s each on 16 vCPUs (AMD EPYC), summing to 34 s.", "Together these used 51 vCPU-minutes."]}}